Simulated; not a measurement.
{"fragment": "CH3CHCHC(CH3)O", "formula": "C5H8O", "face": "Al₃Sc(111)", "about": "Part of a network of reactions for the thermal atomic layer deposition of Al3Sc on itself. The slab was cut from the crystal at rev-vdW-DF2's lattice (a = 4.094 Å), and is 7.3 Å thick, with its lowest 50% of atoms held and Al and Sc outermost. In rev-vdW-DF2 it had the lowest surface energy of 9 endings of 5 low-index faces that aren't polar, each in its smallest cell, at chemical potentials midway between those of the film's equilibria with its two neighbouring solids. In rev-vdW-DF2's tests of this slab with Cl, CO and an adatom, a finer k-mesh than the energies' moved an energy of adsorption by up to 0.03 eV (2.3%), a wider cell (where the site was the same) by 0.04 eV (2.8%), and more held layers by 0.11 eV (7.6%), where the percentages are of those energies' mean size.", "method": "Plane-wave PAW DFT. rev-vdW-DF2 made the structures and vibrations, from starts that learned potentials proposed, and r²SCAN+rVV10, optB88-vdW and RPBE are single points on those structures. optB88-vdW is close kin to rev-vdW-DF2, so their agreement shows little, and RPBE has no dispersion, so it binds large fragments too weakly. A star marks what is adsorbed. Each fragment is alone in its cell on a clean face, where a film that grows is crowded and rough. Energies are electronic, with no zero-point energy unless they say so. The slab is Al48Sc16, with its lowest 32 atoms held, in a cell of 1.16 nm² by 25 Å, with a dipole correction. Its k-mesh is 2×2 shifted for structures and 3×3 shifted for energies, which are extrapolated from a Gaussian smearing of 0.2 eV. Each energy had a search for lower electronic states. rev-vdW-DF2's also tested for a magnet, and the other methods have spin only where it found one. Free molecules and solids were relaxed in rev-vdW-DF2 too, in cells and meshes of their own, and each method has one cutoff for them and the slab. Atoms count as bonded within 1.22 times the sum of their covalent radii plus 0.1 Å, and hollows of different stacking aren't told apart. Wavenumbers are with the slab held still, so by the reduced mass the stretch of a bond to one of its atoms is too low, by up to about half where that atom is much the lighter.", "search": "The learned potential PET-MAD relaxed 112 starts, which were made by docking it at random sites. It then tried 96 changes to the lowest. Another learned potential relaxed 144 more starts. DFT relaxed 5 of the proposed structures.", "known_errors": ["Against 9 binding energies of H, O and small molecules on Ru, Rh and Ir, derived from measurements, the mean absolute error was 0.33 eV (29% of the mean size) in rev-vdW-DF2, 0.49 (43%) in r²SCAN+rVV10, 0.33 (29%) in optB88-vdW and 0.29 (25%) in RPBE. In rev-vdW-DF2, all of them were too strong. RPBE's error is mostly that of NH₃ and two alkanes, which it binds too weakly or not at all. In rev-vdW-DF2, 7 differences between them of over 0.2 eV (0.61 on average) were 25% off, and 100% had the right sign. So rev-vdW-DF2 missed our pass mark (0.2 eV and 25%, with differences under 50% off and 85% right in sign). Trends between faces are barely tested. No measured case had a halogen, a precursor or a large ligand, or was on Mo or a compound.", "A random 75 early fragments were searched again, about three times as hard and from another seed. In rev-vdW-DF2 that found a state over 0.1 eV lower (3% of a mean formation energy) in 6 of them, by at most 0.8 eV. The larger ones among them had had about 50 to 65 starts on PET-MAD, where later ones have 112."], "adsorption_energy_eV": {"reaction": "CH3CHCHC(CH3)O(g) → CH3CHCHC(CH3)O*", "rev-vdW-DF2": -2.26, "r²SCAN+rVV10": -2.39, "optB88-vdW": -2.3, "RPBE": -0.78, "range": "1.61 eV, 83% of their mean size (0.13 eV without RPBE)", "signs": "agree"}, "formation_energy_eV": {"reaction": "5 CH4(g) + H2O(g) → CH3CHCHC(CH3)O* + 7 H2(g)", "rev-vdW-DF2": 3.14, "r²SCAN+rVV10": 3.69, "optB88-vdW": 3.01, "RPBE": 5.18, "range": "2.17 eV, 58% of their mean size (0.68 eV without RPBE)", "signs": "agree"}, "desorption": {"about": "Whole, by detailed balance with an ideal gas, assuming that every collision sticks with no barrier, on 15 sites a nm². It may react sooner. The adsorbate's atoms vibrate harmonically on a rigid slab, with imaginary modes and those under 50 cm⁻¹ raised to that, which understates the entropy of what is loosely bound.", "°C": [200, 300, 400], "rev-vdW-DF2_zero_point_change_on_adsorbing_eV": 0.01, "free_energy_of_adsorption_at_10_Pa_eV": {"rev-vdW-DF2": [-0.81, -0.51, -0.21], "r²SCAN+rVV10": [-0.94, -0.64, -0.35], "optB88-vdW": [-0.85, -0.55, -0.26], "RPBE": [0.67, 0.97, 1.27]}, "log10_rate_constant_per_s": {"rev-vdW-DF2": [-4.6, -0.6, 2.3], "r²SCAN+rVV10": [-6.1, -1.8, 1.3], "optB88-vdW": [-5.1, -0.9, 2.0], "RPBE": [11.1, 12.4, 13.4], "range": [17.2, 14.2, 12.1], "range_without_RPBE": [1.5, 1.2, 1.0]}}, "in_rev-vdW-DF2": {"bonded": "C to 1 Al and 1 Sc; C to 1 Sc (×2); O to 2 Al and 1 Sc", "bonds_to_the_slab_Å": {"C5–Al(s)": [2.22], "C5–Sc(s)": [2.75], "C7–Sc(s)": [2.5], "C9–Sc(s)": [2.46], "O14–Al(s)": [2.0, 2.18], "O14–Sc(s)": [2.28]}, "own_bonds_Å": {"C1–C5": 1.54, "C5–C7": 1.47, "C7–C9": 1.37, "C9–C10": 1.49, "C9–O14": 1.39}, "bader_charge_e": -1.59, "bader_charges_e": {"C1": 0.02, "C5": -0.53, "C7": -0.12, "C9": 0.35, "C10": 0.03, "O14": -1.42}, "work_function_eV": {"clean": 4.43, "with_it": 3.75}, "d_band_centre_of_the_bonded_atoms_when_clean_eV": 1.95, "largest_move_of_a_slab_atom_Å": 0.2, "wavenumbers_cm-1": "70 79 109 163 180 191 209 223 262 284 382 388 420 534 592 800 838 890 914 980 1000 1028 1057 1126 1162 1252 1289 1353 1359 1410 1419 1423 1434 1557 2869 2903 2914 2962 2972 2990 3025 3056", "poses_and_their_eV_above_it_on_the_structures_mesh": [["C to 1 Al and 1 Sc; C to 1 Sc (×2); O to 2 Al and 1 Sc", 0.0], ["C to 1 Sc (×2); C to 1 Al and 1 Sc; O to 1 Al and 1 Sc", 0.09], ["C to 1 Sc; H to 1 Sc; C to 1 Al and 1 Sc; O to 2 Al and 1 Sc", 0.22], ["C to 1 Sc; C to 1 Al and 1 Sc; O to 2 Al and 1 Sc", 0.25], ["C to 1 Sc; H to 1 Sc; C to 1 Al and 1 Sc; O to 1 Al and 1 Sc", 0.31]], "structure_Å": "C1 0.00 0.00 2.82; H2 0.24 -0.03 3.90; H3 -0.45 0.98 2.61; H4 -0.77 -0.77 2.62; C5 1.27 -0.24 1.99; H6 1.97 0.60 2.13; C7 1.94 -1.48 2.44; H8 1.40 -2.13 3.14; C9 3.24 -1.81 2.19; C10 4.06 -2.74 3.02; H11 3.41 -3.44 3.56; H12 4.78 -3.32 2.42; H13 4.64 -2.16 3.75; O14 3.90 -1.09 1.19; Sc(s) 2.14 -1.92 -0.01; Al(s) 0.73 0.58 0.01; Al(s) 5.15 -1.99 -0.09; Al(s) 3.70 0.65 -0.10"}, "run_times": ["a search for a fragment's poses with the learned potential PET-MAD (78 atoms): 692 s on 16 vCPUs (Intel Xeon).", "relaxations with a learned potential, and not DFT (78 atoms): 40 s on one shared H100.", "rev-vdW-DF2 relaxation of a slab, 6 runs (64 to 78 atoms): 17 to 296 s each on 16 vCPUs (AMD EPYC, Intel Xeon).", "rev-vdW-DF2 single point on a slab, with a search for lower electronic states, 4 runs (64 to 78 atoms): 14 to 633 s each on 16 vCPUs (AMD EPYC, Intel Xeon).", "r²SCAN+rVV10 single point on a slab, with a search for lower electronic states, 2 runs (64 to 78 atoms): 59 to 87 s each on 16 vCPUs (AMD EPYC).", "optB88-vdW single point on a slab, with a search for lower electronic states, 2 runs (64 to 78 atoms): 23 to 87 s each on 16 vCPUs (AMD EPYC, Intel Xeon).", "RPBE single point on a slab, with a search for lower electronic states, 2 runs (64 to 78 atoms): 12 to 22 s each on 16 vCPUs (AMD EPYC).", "rev-vdW-DF2 force constants of an adsorbate by finite differences in the DFT code, 3 runs (78 atoms): 420 to 671 s each on 16 vCPUs (AMD EPYC, Intel Xeon)."]}